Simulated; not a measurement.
{"formula": "CuGaO2", "space_group": "R-3m", "property": "core-level shift in X-ray photoemission", "of": {"line": "Cu 2p", "reference": "copper, in space group 225"}, "method": {"name": "r²SCAN without spin–orbit coupling, with a core electron taken out of one atom in a supercell of 64 atoms, and the valence electrons relaxed (ΔSCF). Our own script subtracts the reference crystal's result", "program": "VASP 6.6.1, with our DFT code and pydefect 0.10.1 for a charged supercell's images", "known_error": "In our tests on 16 lines of oxides with a gap, 11 shifts were 0.4 to 1.5 eV above the measured ones, by 1.1 on average, and the others, which were Ti's and those of the narrow-gap Bi₂O₂Se, were up to 0.8 below them."}, "notes": ["The hole leaves the supercell charged. The screening part includes a correction of +0.43 eV for its periodic images, with the electrons' permittivity of 4.5 to 5.9 that our DFT code gives in r²SCAN.", "Counted from the valence band's top, as the known error's measurements of such crystals are too, a shift tells as much of that top as of the atom's charge. Counted from the Fermi level, as most spectra are, the line would lie higher by up to that top's real distance from the conduction band. The top is r²SCAN's, whose error differs between kinds of state, so a small shift between two crystals with unlike tops may be the functional's.", "A positive shift is a higher binding energy than the reference's. The initial-state part is from the level's depth in the ground state, and the screening part is positive where the hole is screened less well than in the reference. Satellites, vibrations and surfaces are left out.", "The level's depth is from the crystal's own cell, and the screening part from two runs of the supercell with the same settings, with the hole and without. There the hole's atom is a species of its own, and the others may have softer PAW files.", "The reference was calculated at its measured structure.", "The remaining notes are on the crystal's structure and ground state.", "r²SCAN puts Cu's and Ag's filled d levels too high, so such a compound's gap is typically 0.8 to 1.5 eV too narrow, and can close."], "values": {"binding_energy_from_the_valence_band_top_eV": 932.3, "binding_energy_shift_eV": -0.4, "initial_state_part_eV": -1.39, "screening_part_eV": 0.99, "counted_from": "the valence band's top", "reference_counted_from": "the Fermi level"}, "structure": {"cell": {"a": 2.966, "c": 17.149}, "sites": [["Cu", "3a", 0, 0, 0], ["Ga", "3b", 0, 0, 0.5], ["O", "6c", 0, 0, 0.1079]], "relaxed_in": "r²SCAN", "starting_structure": "a calculated one from the Materials Project"}, "ground_state": {"method": "r²SCAN", "program": "our DFT code", "energy_above_hull_meV_per_atom": 0, "magnetic_order": "none"}, "run_times": {"this_property": ["Our DFT code, r²SCAN DFPT permittivity and Born charges with their ground state (4 atoms, 400 k-points, 400-point k-mesh for the density and further k-points of its own for the field's response): 9 s on 4 vCPUs (AMD EPYC).", "pydefect, image-charge correction: 1 s on 4 vCPUs (Intel Xeon).", "Its runs, timed or not, include those on its reference."]}}